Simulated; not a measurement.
{"material": "amorphous Zn₃₈Sn₃₇In₂₅ oxide", "nominal_atomic_percent": {"In": 10.02, "O": 59.92, "Sn": 14.83, "Zn": 15.23}, "how_its_cells_were_made": "The learned potential PET-MAD-S 1.6 cooled 6 melts of about 100 atoms (starting temperature 3000 to 3700 K) at 67 to 81 K/ps, with its pressure corrected to DFT's, to 45% of their starting temperature, and then to 300 K in a few ps. VASP, in r²SCAN+rVV10 without spin, then relaxed each glass's atoms and volume at 0 K. Springs kept the hot anions from pairing. So fast a quench leaves more disorder than a real glass has, and the composition may really crystallise or unmix.", "cell": "Number 5 of 6. One cell's values scatter about the glass's.", "atoms_in_the_cell": {"In": 10, "O": 58, "Sn": 14, "Zn": 15}, "structure": {"method": "A learned potential's quench, last relaxed in r²SCAN+rVV10 by our DFT code.", "cubic_cell_side_angstrom": 10.844, "positions_angstrom": {"In": [[6.5, 3.32, 5.34], [4.22, 8.24, 8.68], [8.84, 1.03, 5.83], [1.1, 1.78, 6.19], [2.15, 4.11, 0.35], [4.04, 2.67, 8.47], [5.57, 8.95, 2.71], [6.89, 6.52, 7.27], [4.2, 0.94, 5.25], [10.1, 5.81, 9.39]], "O": [[7.73, 2.84, 6.97], [4.09, 8.82, 1.24], [4.71, 7.37, 3.94], [9.46, 4.51, 5.36], [3.6, 6.87, 10.1], [6.04, 6.93, 9.18], [4.33, 4.71, 3.86], [7.59, 0.94, 9.62], [10.67, 2.21, 4.22], [7.99, 8.51, 7.62], [5.3, 2.08, 3.94], [3.96, 10.24, 6.58], [0.88, 8.29, 0.87], [6.0, 2.68, 1.51], [0.32, 5.08, 0.26], [7.23, 7.88, 2.02], [0.02, 7.36, 5.79], [0.15, 10.58, 10.24], [9.12, 3.7, 9.37], [7.35, 4.55, 3.59], [4.14, 10.09, 3.9], [3.17, 4.37, 9.28], [0.99, 10.45, 6.14], [4.06, 4.71, 1.01], [5.34, 9.85, 9.36], [2.19, 1.44, 8.05], [7.92, 1.99, 4.23], [8.72, 5.75, 7.76], [0.42, 4.75, 7.73], [5.64, 8.21, 6.48], [0.87, 10.49, 3.13], [4.64, 2.68, 6.49], [10.09, 7.95, 3.29], [6.96, 9.86, 3.99], [2.51, 2.0, 4.8], [3.87, 1.44, 10.13], [6.59, 5.57, 0.45], [2.94, 7.75, 7.06], [1.94, 6.18, 2.13], [8.9, 3.14, 1.61], [9.32, 9.88, 5.18], [10.17, 1.99, 7.1], [2.17, 8.3, 4.28], [10.08, 5.34, 3.02], [0.95, 2.48, 10.64], [9.28, 6.81, 0.23], [7.88, 9.17, 10.33], [6.06, 10.75, 1.43], [2.35, 5.46, 5.6], [7.16, 0.05, 6.75], [0.6, 7.28, 8.69], [9.1, 10.71, 1.88], [7.75, 7.13, 5.1], [5.8, 5.21, 6.06], [2.61, 9.7, 9.34], [2.61, 0.12, 1.04], [2.49, 2.82, 2.1], [5.78, 3.78, 9.09]], "Sn": [[3.9, 8.59, 5.39], [4.9, 5.28, 10.1], [4.37, 3.3, 2.47], [1.82, 0.83, 10.06], [0.37, 9.22, 4.7], [9.53, 6.4, 4.64], [7.23, 10.08, 8.65], [4.46, 10.61, 0.22], [9.45, 3.88, 7.31], [9.26, 3.44, 3.55], [7.44, 9.09, 5.75], [7.37, 7.36, 0.11], [1.36, 6.42, 7.04], [0.01, 6.62, 1.63]], "Zn": [[6.05, 5.98, 4.18], [2.28, 10.26, 7.52], [8.52, 9.2, 2.85], [10.06, 3.14, 0.12], [2.88, 6.17, 3.78], [1.4, 1.66, 3.17], [0.83, 8.8, 9.77], [2.63, 9.75, 2.63], [7.95, 0.13, 0.47], [2.79, 7.41, 0.89], [3.87, 4.34, 5.77], [0.02, 10.17, 1.33], [6.71, 1.26, 2.78], [7.22, 4.17, 1.56], [7.37, 2.77, 9.04]]}}, "density": {"method": "The volume that VASP's r²SCAN+rVV10 gave after the learned potential's quench.", "known_error": "It was 4% from the measured density (root mean square) in 45 oxide glasses and dense films.", "g_per_cm3": 6.14}, "thermal_conductivity": {"method": "Calculated by the harmonic theory of Allen and Feldman, in r²SCAN+rVV10 without spin, by our plane-wave PAW DFT code. That relaxed the cell's atoms again at its volume, to 0.003 eV/Å, and found its force constants by perturbation theory, at 500 eV and Γ. They were interpolated to 4×4×4 wavevectors, with the long-ranged forces of the Born charges. A mode's diffusivity sums its couplings to the others by the heat flux, and we gave that sum's delta function a Gaussian's standard deviation of 1 meV, which is four spacings of the lower half of the modes. The modes have Bose–Einstein statistics, and the structure is frozen at every temperature. Anharmonicity, the long free paths of sound waves, any electrons' heat and a film's interfaces are left out.", "known_error": "It usually reads low, and it failed its check on films. For about 55 bulk oxide glasses at room temperature, it gave a median 0.8 of the measured value, and 0.65 to 1.1 for eight in ten. About a quarter of those were measured as diffusivities, which we multiplied by our own heat capacities. For 19 oxide and nitride films the median was 0.8 too, but that range was 0.5 to 1.6, and it predicted the changes between one laboratory's films no better than assuming none. In–Zn and In–Ga–Zn oxides read 0.45 to 0.75, and no oxide of Hf or Zr could be checked. Other temperatures are nearly unchecked, and the cold values can be much lower still, as Si₃N₄'s was at 100 K.", "at_300_k_w_per_m_k": 0.714, "along_x_y_and_z_at_300_k_w_per_m_k": [0.754, 0.687, 0.702], "by_temperature_w_per_m_k": {"100 K": 0.416, "150 K": 0.536, "200 K": 0.618, "250 K": 0.675, "300 K": 0.714, "400 K": 0.763, "500 K": 0.789, "600 K": 0.804}}, "dielectric_response": {"method": "Perturbation theory in r²SCAN+rVV10 by our DFT code, on a shifted 2×2×2 mesh, with the ions' part from the harmonic modes at Γ. One soft mode can dominate that part in a cell.", "known_error": "These weren't themselves checked against measurements. In 356 oxide cells both constants were a median 2% above those of a method in VASP, whose static constant erred by about 25% against measured oxides. That one was 1.6 to 1.8 times too high for five of nine films with much La or Zr, and only 0.4 to 0.6 of the four highest measured constants, those of Nb₂O₅, SrTa₂O₆, LaLuO₃ and a bismuth borate.", "electronic_dielectric_constant": 4.19, "static_dielectric_constant": 12.8, "mean_born_charges_e": {"In": 3.21, "O": -2.05, "Sn": 3.89, "Zn": 2.15}}, "run_times": ["r²SCAN+rVV10 relaxation, perturbation theory with a field and Allen–Feldman sums in our DFT code (97 atoms): 624 s on 16 vCPUs (AMD EPYC)."]}